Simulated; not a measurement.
{"formula": "C18H12MnN2O4", "space_group": "P-1", "property": "magnetic ground state among collinear orders", "method": {"name": "r²SCAN+rVV10", "program": "dft", "known_error": "On insulators without a U in our tests, it told rightly whether a magnet has a net moment or is an antiferromagnet in 124 of 135, missed measured ordered moments by 0.4 μB on average, and gave an order to 9 of 22 that really have none. Its competing phases and elements may have used any of our builds. Put on one zero, their energies agreed within 0.13 meV per atom in nine of ten, but about one magnetic run in fifty ended in another state."}, "notes": ["The moments are spins alone, and a site's is that within a sphere whose radius is about 0.4 of its atom's shortest bond.", "Without a U, the gap in r²SCAN+rVV10 of a compound with moments on an open d shell can be several times too narrow."], "caution": "Some of these results are doubtful; see the notes after them.", "structure": {"cell": {"a": 8.578, "b": 9.043, "c": 11.58, "alpha": 88.64, "beta": 112.67, "gamma": 107.5}, "sites": [["N", "2i", 0.2231, 0.3451, 0.0485], ["N", "2i", 0.2028, 0.6082, 0.311], ["H", "2i", 0.0553, 0.1406, 0.0741], ["H", "2i", 0.0172, 0.4395, 0.3535], ["H", "2i", 0.049, 0.7435, 0.5163], ["H", "2i", 0.0794, 0.8918, 0.7065], ["H", "2i", 0.2432, 0.1362, 0.2931], ["H", "2i", 0.2086, 0.457, 0.5793], ["H", "2i", 0.3804, 0.1914, 0.4928], ["H", "2i", 0.3334, 0.9616, 0.1376], ["H", "2i", 0.4158, 0.7928, 0.831], ["H", "2i", 0.3819, 0.4376, 0.7396], ["H", "2i", 0.4139, 0.5448, 0.0423], ["H", "2i", 0.4054, 0.7778, 0.2857], ["Mn", "2i", -0.0234, 0.6224, 0.1319], ["C", "2i", 0.0183, 0.0841, 0.6063], ["C", "2i", 0.0364, 0.1781, 0.7175], ["C", "2i", 0.0261, 0.8555, 0.51], ["C", "2i", 0.0439, 0.9384, 0.6161], ["C", "2i", 0.1803, 0.2337, 0.1195], ["C", "2i", 0.1518, 0.5201, 0.3926], ["C", "2i", 0.2174, 0.7133, 0.9692], ["C", "2i", 0.2876, 0.2332, 0.2446], ["C", "2i", 0.2601, 0.5304, 0.5185], ["C", "2i", 0.3799, 0.4576, 0.1019], ["C", "2i", 0.3608, 0.863, 0.9827], ["C", "2i", 0.368, 0.7095, 0.3546], ["C", "2i", 0.4482, 0.3538, 0.3015], ["C", "2i", 0.4079, 0.9793, 0.0785], ["C", "2i", 0.4534, 0.8845, 0.9042], ["C", "2i", 0.433, 0.6361, 0.565], ["C", "2i", 0.4945, 0.467, 0.2257], ["C", "2i", 0.5135, 0.2733, 0.5208], ["O", "2i", 0.035, 0.8837, 0.2093], ["O", "2i", 0.1197, 0.3233, 0.7309], ["O", "2i", 0.16, 0.6178, 0.8729], ["O", "2i", 0.1678, 0.6881, 0.0589]], "relaxed_in": "r²SCAN+rVV10", "starting_structure": "a measured one from the Crystallography Open Database"}, "values": {"magnetic_order": "antiferromagnetic", "kind_of_order_is_decided_in_this_method": true, "net_moment_μB_per_formula_unit": 0.0, "site_moments_μB": {"Mn": [4.07, -4.07]}, "list_of_orders": [{"order": "the ground state's order (spins opposed in all of the Mn–Mn pairs at 4.02 Å, none at 7.16 Å, all at 7.38 Å and all at 8.65 Å)", "energy_meV_per_magnetic_atom": -4.6}, {"order": "spins opposed in all of the Mn–Mn pairs at 4.02 Å, all at 7.16 Å, none at 7.38 Å and none at 8.65 Å", "energy_meV_per_magnetic_atom": -4.6}, {"order": "spins opposed in all of the Mn–Mn pairs at 4.02 Å, none at 7.16 Å, none at 7.38 Å and all at 8.65 Å", "energy_meV_per_magnetic_atom": -4.5}, {"order": "spins opposed in all of the Mn–Mn pairs at 4.02 Å, all at 7.16 Å, all at 7.38 Å and none at 8.65 Å", "energy_meV_per_magnetic_atom": -4.5}, {"order": "parallel spins", "energy_meV_per_magnetic_atom": 0}]}, "ground_state": {"method": "r²SCAN+rVV10", "program": "dft", "energy_above_hull_meV_per_atom": 203}, "notes_on_the_results": {"notes": ["By their coarse meshes of k-points, the list's energies can be several meV off.", "The crystal's relaxation moved far from the starting structure.", "Its volume ends 10% smaller and its cell's b ends 12% shorter than in the measured structure from which it began, which is beyond the usual error.", "Spins are opposed in all of the Mn–Mn pairs at 4.02 Å. The spins form (1 0 −2) layers 2.3 to 3.1 Å apart, two up and two down.", "This is the lowest state found from 21 collinear starts. The list's distances and energies, per Mn, are from rougher runs with fewer k-points, on the structure relaxed from parallel spins. With the full k-points, and relaxed only where that promised a gain, this state lies 4.2 meV per Mn below parallel spins. Relaxing this order promised next to no gain, so its structure is the one to which the parallel start relaxed. The list leaves out further states, from −3.7 up."]}}